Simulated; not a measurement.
{"material": "amorphous Ta₅₉Y₂₂La₁₉ oxide", "nominal_atomic_percent": {"La": 6.15, "O": 67.64, "Ta": 19.09, "Y": 7.12}, "how_its_cells_were_made": "The learned potential PET-MAD-S 1.6 cooled 6 melts of about 99 atoms (starting temperature 3900 to 4400 K) at 86 to 98 K/ps, with its pressure corrected to DFT's, to 45% of their starting temperature, and then to 300 K in a few ps. VASP, in r²SCAN+rVV10 without spin, then relaxed each glass's atoms and volume at 0 K. Springs kept the hot anions from pairing. So fast a quench leaves more disorder than a real glass has, and the composition may really crystallise or unmix.", "cell": "Number 5 of 6. One cell's values scatter about the glass's.", "atoms_in_the_cell": {"La": 6, "O": 67, "Ta": 19, "Y": 7}, "structure": {"method": "A learned potential's quench, last relaxed in r²SCAN+rVV10 by our DFT code.", "cubic_cell_side_angstrom": 11.144, "positions_angstrom": {"La": [[4.24, 6.37, 10.49], [7.43, 7.13, 3.98], [1.07, 6.21, 7.76], [6.47, 9.24, 0.49], [9.84, 4.28, 2.2], [1.28, 7.86, 0.91]], "O": [[0.76, 5.74, 2.51], [8.62, 10.64, 10.97], [5.47, 2.88, 2.17], [7.18, 0.76, 7.9], [2.66, 10.53, 4.31], [6.46, 7.91, 6.11], [0.1, 7.82, 5.91], [5.04, 2.71, 7.99], [3.26, 6.02, 6.84], [8.99, 1.48, 9.46], [1.33, 3.33, 1.08], [1.38, 9.44, 7.69], [2.79, 3.93, 3.51], [10.15, 3.63, 4.54], [10.41, 4.62, 6.86], [8.49, 6.33, 6.08], [9.5, 3.32, 11.04], [0.42, 4.42, 9.25], [3.29, 6.63, 2.01], [2.32, 3.34, 6.41], [10.9, 10.53, 3.07], [6.67, 1.85, 10.85], [4.12, 8.81, 10.61], [3.35, 11.06, 8.39], [1.03, 5.3, 5.28], [4.77, 3.18, 5.47], [5.6, 5.29, 6.8], [1.78, 5.61, 0.03], [2.05, 7.57, 9.56], [3.72, 8.5, 5.43], [10.31, 7.57, 8.3], [1.74, 7.92, 3.62], [5.6, 7.08, 8.58], [7.98, 3.42, 6.86], [3.16, 4.48, 8.96], [10.37, 10.59, 8.67], [10.52, 8.99, 0.75], [4.87, 11.09, 0.75], [6.13, 6.93, 0.73], [8.58, 9.41, 7.53], [7.92, 7.81, 10.19], [8.04, 2.76, 1.84], [1.99, 0.47, 6.29], [6.57, 10.17, 9.51], [8.82, 5.96, 1.12], [4.96, 6.56, 4.28], [2.78, 1.25, 2.34], [10.74, 10.46, 5.81], [6.16, 4.65, 10.67], [4.82, 0.17, 6.13], [2.35, 9.91, 1.6], [0.84, 1.84, 4.47], [3.8, 4.37, 0.69], [11.01, 2.21, 7.22], [8.31, 5.39, 9.21], [7.79, 4.81, 3.99], [4.82, 9.04, 2.76], [7.73, 0.27, 1.93], [4.0, 2.21, 10.55], [5.14, 0.68, 3.51], [1.64, 10.43, 10.28], [3.97, 8.81, 7.74], [7.59, 1.82, 4.47], [8.28, 8.95, 2.42], [10.24, 0.95, 1.15], [9.81, 6.6, 3.74], [1.3, 2.02, 9.99]], "Ta": [[8.73, 4.56, 5.58], [3.39, 10.25, 6.4], [4.16, 4.11, 7.04], [0.46, 3.33, 5.87], [4.88, 7.2, 6.8], [0.8, 11.1, 4.57], [8.29, 10.79, 8.92], [1.87, 3.85, 10.25], [2.36, 4.78, 1.98], [5.32, 3.15, 0.32], [0.39, 6.77, 4.36], [6.79, 1.59, 2.88], [10.6, 9.15, 7.37], [8.64, 1.68, 0.25], [2.83, 9.29, 9.36], [3.76, 7.73, 3.58], [9.5, 10.16, 1.69], [3.87, 10.81, 2.25], [7.63, 6.11, 10.89]], "Y": [[5.21, 0.83, 9.27], [1.07, 0.64, 8.33], [3.3, 2.02, 4.42], [7.85, 7.29, 7.97], [9.51, 3.56, 8.73], [1.3, 0.87, 0.75], [6.41, 1.92, 6.3]]}}, "density": {"method": "The volume that VASP's r²SCAN+rVV10 gave after the learned potential's quench.", "known_error": "It was 4% from the measured density (root mean square) in 45 oxide glasses and dense films.", "g_per_cm3": 7.16}, "thermal_conductivity": {"method": "Calculated by the harmonic theory of Allen and Feldman, in r²SCAN+rVV10 without spin, by our plane-wave PAW DFT code. That relaxed the cell's atoms again at its volume, to 0.003 eV/Å, and found its force constants by perturbation theory, at 500 eV and Γ. They were interpolated to 4×4×4 wavevectors, with the long-ranged forces of the Born charges. A mode's diffusivity sums its couplings to the others by the heat flux, and we gave that sum's delta function a Gaussian's standard deviation of 1 meV, which is four spacings of the lower half of the modes. The modes have Bose–Einstein statistics, and the structure is frozen at every temperature. Anharmonicity, the long free paths of sound waves, any electrons' heat and a film's interfaces are left out.", "known_error": "It usually reads low, and it failed its check on films. For about 55 bulk oxide glasses at room temperature, it gave a median 0.8 of the measured value, and 0.65 to 1.1 for eight in ten. About a quarter of those were measured as diffusivities, which we multiplied by our own heat capacities. For 19 oxide and nitride films the median was 0.8 too, but that range was 0.5 to 1.6, and it predicted the changes between one laboratory's films no better than assuming none. In–Zn and In–Ga–Zn oxides read 0.45 to 0.75, and no oxide of Hf or Zr could be checked. Other temperatures are nearly unchecked, and the cold values can be much lower still, as Si₃N₄'s was at 100 K.", "at_300_k_w_per_m_k": 0.695, "along_x_y_and_z_at_300_k_w_per_m_k": [0.659, 0.757, 0.67], "by_temperature_w_per_m_k": {"100 K": 0.374, "150 K": 0.497, "200 K": 0.586, "250 K": 0.649, "300 K": 0.695, "400 K": 0.754, "500 K": 0.786, "600 K": 0.806}}, "dielectric_response": {"method": "Perturbation theory in r²SCAN+rVV10 by our DFT code, on a shifted 2×2×2 mesh, with the ions' part from the harmonic modes at Γ. One soft mode can dominate that part in a cell.", "known_error": "These weren't themselves checked against measurements. In 356 oxide cells both constants were a median 2% above those of a method in VASP, whose static constant erred by about 25% against measured oxides. That one was 1.6 to 1.8 times too high for five of nine films with much La or Zr, and only 0.4 to 0.6 of the four highest measured constants, those of Nb₂O₅, SrTa₂O₆, LaLuO₃ and a bismuth borate.", "electronic_dielectric_constant": 4.12, "static_dielectric_constant": 20.5, "mean_born_charges_e": {"La": 4.32, "O": -2.37, "Ta": 5.49, "Y": 4.08}}, "run_times": ["r²SCAN+rVV10 relaxation, perturbation theory with a field and Allen–Feldman sums in our DFT code (99 atoms): 664 s on 16 vCPUs (AMD EPYC)."]}